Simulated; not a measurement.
{"formula": "TlHg2UCl6", "space_group": "Fm-3m", "property": "Bader charges", "method": {"name": "r²SCAN+U (U = 1 eV on uranium), with Bader's analysis of the density", "program": "our DFT code", "known_error": "In our tests on over 100 crystals, our DFT code's and VASP's mean charges of an element differed by 0.01 e in the median, and by about 0.3 e at most, in perchlorates, where our DFT code's match a calculation with all the electrons."}, "notes": ["A Bader charge is not an oxidation state: in a salt it's usually smaller, and in an alloy it also counts how the atoms share the space.", "Our own script averages the atoms' charges, and gives any maximum of the density on a bond between two like atoms of a non-metal or metalloid to those atoms.", "The values leave out spin–orbit coupling.", "The remaining notes are on the crystal's structure and ground state.", "The ground state's moments on uranium are the spins alone, without the orbital moments that spin–orbit coupling brings. The real moments on uranium, and their order, may be quite different, or they may vanish.", "In our tests on UO₂, CeO₂ and CeF₃, the gap in r²SCAN+U was about 1 to 3 eV too narrow (against the measured gaps in Chen and Kaltsoyannis, J. Phys. Chem. C 126, 11426, 2022; Lukens et al., Chemical Science, 2023; and Itoh et al., Journal of Luminescence, 2009).", "With spin–orbit coupling a gap in r²SCAN+U is usually too narrow, so it needn't be nearer the real one than the gap without.", "r²SCAN+U can choose the wrong magnetic order, or give one to a crystal that really has none."], "structure": {"cell": {"a": 11.411}, "sites": [["Tl", "4a", 0, 0, 0], ["Hg", "8c", 0.25, 0.25, 0.25], ["U", "4b", 0.5, 0.5, 0.5], ["Cl", "24e", 0.278, 0, 0]], "relaxed_in": "r²SCAN+U (U = 1 eV on uranium)", "starting_structure": "a calculated one from the Alexandria database"}, "values": {"mean_charges_e": {"Tl": 0.84, "Hg": 0.03, "U": 2.54, "Cl": -0.57}, "mean_basin_volumes_Å3": {"Tl": 33.5, "Hg": 50.6, "U": 17.3, "Cl": 34.9}}, "ground_state": {"method": "r²SCAN+U", "program": "our DFT code", "energy_above_hull_meV_per_atom": 147, "magnetic_order": "antiferromagnetic"}, "notes_on_the_results": {"notes": ["The basins leave out 3% of the cell, where the density is under 0.001 electrons per bohr³.", "The remaining notes are on the crystal's structure and ground state.", "The spins lie 8.1 Å or more apart and hardly couple, so they would be paramagnetic at all but the lowest temperatures."]}, "run_times": {"this_property": ["Our DFT code, r²SCAN+U single point with Bader charges (20 atoms, 64 k-points, spin-polarised): 26 s on 16 vCPUs (Intel Xeon)."]}}